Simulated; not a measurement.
{"formula": "EuH4C7PO5", "space_group": "Pna2_1", "property": "a calculation that gave no result", "of": {"calculation": "magnetocrystalline anisotropy", "settings": {"functional": "r2SCAN", "self-consistent": true}}, "method": {"name": "magnetocrystalline anisotropy, for the crystal as relaxed in r²SCAN+rVV10", "program": "dft"}, "notes": ["The remaining notes are on the crystal's structure and ground state.", "r²SCAN puts Eu's filled 4f levels too high, which narrows the gap of a compound of divalent Eu or closes it, and its volume can be 5% too small. It also binds trivalent Eu too weakly, by about 0.6 eV for each Eu atom beyond its usual error, in our test against measurement.", "Beside the open 4f shell of trivalent Ce, Eu or Yb, the gap in r²SCAN+rVV10 usually opens at the 4f levels, and was 4 to 8 times too narrow in our tests on five oxides.", "r²SCAN+rVV10 can choose the wrong magnetic order, or give one to a crystal that really has none."], "caution": "The crystal's structure or ground state is in some doubt; see the notes after the results.", "structure": {"cell": {"a": 20.193, "b": 5.594, "c": 7.064}, "sites": [["Eu", "4a", 0.0263, 0.141, -0.0171], ["H", "4a", 0.1483, 0.8923, 0.3987], ["H", "4a", 0.1822, 0.6176, 0.5632], ["H", "4a", 0.1964, 0.0455, 0.0535], ["H", "4a", 0.2307, 0.3191, 0.9041], ["C", "4a", 0.133, 0.6368, 0.9793], ["C", "4a", 0.1573, 0.2606, 0.4815], ["C", "4a", 0.1822, 0.0341, 0.4384], ["C", "4a", 0.2013, 0.4442, 0.524], ["C", "4a", 0.2062, 0.677, 0.9812], ["C", "4a", 0.2309, 0.9036, 0.0206], ["C", "4a", 0.2502, 0.4922, 0.9412], ["P", "4a", 0.0692, 0.3024, 0.4832], ["O", "4a", 0.0414, 0.1598, 0.6525], ["O", "4a", 0.042, 0.1679, 0.3095], ["O", "4a", 0.0537, 0.5671, 0.4877], ["O", "4a", 0.1115, 0.4251, 0.9692], ["O", "4a", 0.0968, 0.8197, 0.9884]], "relaxed_in": "r²SCAN+rVV10", "starting_structure": "a measured one from the Crystallography Open Database"}, "ground_state": {"method": "r²SCAN+rVV10", "program": "dft", "energy_above_hull_meV_per_atom": 197, "magnetic_order": "ferromagnetic", "kind_of_order_is_decided_in_this_method": false}, "notes_on_the_results": {"notes": ["The anisotropy is not settled, since the spins' response to spin–orbit coupling comes out unstable. An unstable response may be the method's fault, or the calculated collinear order may be no minimum.", "The remaining notes are on the crystal's structure and ground state.", "The crystal's relaxation moved far from the starting structure.", "Its Eu has a moment of about 6 μB, which marks it as trivalent, or nearly so. The real trivalent ion has no moment in its ground state, since its orbital moment, which is left out here, cancels its spin. r²SCAN+rVV10 also puts its one empty majority-spin 4f level at or just above the Fermi level, which closes any real gap or makes it far too narrow.", "The magnetic order is undecided, since the lowest states are too close to rank with confidence."]}, "run_times": {"this_calculation": ["r²SCAN single point with force-theorem magnetic anisotropy, stopped by an error, 3 runs (72 atoms, 18 k-points, spin-polarised): 9.1 to 10 min each on 16 vCPUs (AMD EPYC), summing to 29 min."]}}